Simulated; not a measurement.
{"title": "A matched pair for the selective deposition of Ru: Ru(EtCp)(dmpd), with no inhibitor, on Ru(0001) and on TiO₂", "precursor": "Ru(EtCp)(dmpd) [(2,4-dimethylpentadienyl)(ethylcyclopentadienyl)ruthenium]", "co-reactant": "H₂ [hydrogen]", "series": ["Selective deposition: each precursor, with no inhibitor, on two surfaces. The first is bare Ru(0001), and the second is amorphous TiO₂ with 4.1 OH per nm²", "Selective deposition: Ru(EtCp)(dmpd) [(2,4-dimethylpentadienyl)(ethylcyclopentadienyl)ruthenium], with no inhibitor, on two surfaces. The first is bare Ru(0001), and the second is each member in turn"], "method": "Plane-wave PAW DFT, on periodic slabs. Learned potentials quenched any glass and proposed the poses and paths, and r²SCAN+rVV10 refined the lowest, so it gives the structures, bond lengths and charges. The other functionals' energies are single points on those structures, with hybrids only where the slab has a gap. A lower pose or path may exist, and only a few sorts of first reaction were searched.", "known_errors": "Such calculations failed our test of whether they predict a measured selectivity. A kinetic rule, which we fixed beforehand, turned their energies into a call of growth on one surface, on the other, or with no selectivity. It was right for 22 of 50 published cases (44%), where always saying “no selectivity” is right for 25. Of the 25 selective cases it got 6 and had 3 backwards, and it called 9 of the other 25 selective. Where all the functionals agreed it was right for 19 of 38. On 24 further cases it got 11, as does that same guess. This tests the slabs, the energies and that rule together, and says nothing of any one energy's accuracy. The simpler comparisons of rates that are given here weren't tested themselves, and neither they nor the methods' agreement should be read as a forecast of whether or where a film grows. Each surface is one small, ideal patch, which is taken to stay as it is. A rate is that of the most reactive site that was found, however scarce, so a face with few such sites can seem as reactive as one with many. Steps, grain boundaries, dirt, later reactions, the precursor's decomposition in the gas and the growth of nuclei are left out, so a ratio of first steps' rates isn't a film's selectivity. This method's transition states missed our check against measurements: r²SCAN+rVV10 put 18 of 19, mostly of small molecules on silicon and metals, lower against the gas than experiments do, and was off by 0.38 eV on average (76% of their mean size, or 3.7 decades in a rate at 250 °C), and rev-vdW-DF2 by 0.30 eV (59%). A second check judged r²SCAN+rVV10's mean errors by pass marks that we fixed beforehand. Its measurements are mostly of small molecules, and its desorptions mostly of weakly bound ones, near 200 K. The 55 free-energy barriers to desorption from metals were 22% off, mostly too high, which passes, but is no better than guessing one value for all (rev-vdW-DF2 was 30% off, mostly too low, and misses). Without Au and Ag r²SCAN+rVV10's error is 32%, which would miss. The 31 on bare oxides and graphite were 18% off, which passes (rev-vdW-DF2 was 29% off, and misses). The 20 prefactors of desorption were 1.5 decades off, mostly too high, which only just passes, but is no better than guessing one value for all. The 16 free-energy barriers to a first reaction on metals were 26% off, mostly too low, which misses (rev-vdW-DF2 was 26% off, mostly too low, and misses). The 14 free-energy barriers to a layer's decomposition on metals were 51% off, mostly too high, which misses, and is no better than guessing one value for all (rev-vdW-DF2 was 50% off, and misses). The worst was four times too high, in a perfect layer that left its fragments no free site, and 3 more layers gave no value. The 10 chances that a precursor reacts at a collision were 4.2 decades off, too high in 8, which misses, and is no better than guessing one value for all (rev-vdW-DF2 was 4.0 decades off, too high in 8, and misses). About half of those references are our estimates from the dose that saturates a face, whereas the calculation is for its best site. The 12 chances that H₂ or CH₄ reacts at a collision with a metal were 1.6 decades off, too high in 12, which passes (rev-vdW-DF2 was 1.0 decades off, too high in 10, and passes). The 43 full layers' densities were 27% off, which misses. On metals the outcome was right for 42 of 43 molecules that react on heating, and 18 of 27 that leave whole, which misses. Another 5 of its slowest cases hadn't ended. No rate was checked for a precursor of Mo, Ru or Hf, on a native oxide, or for any precursor on a layer.", "definitions": "Energies are electronic ones, in eV, with no zero-point term. A binding energy, a top and a reaction energy count from the surface and the molecule apart, and are negative where they lie lower. A reaction's top is its highest saddle, or what stands in for one, and its products may lie higher still. Its barrier is that top above the whole molecule's bound state, as it's given. No barrier was searched between that state and the gas or a path's start, so the desorption barrier is taken as the binding's size. A reaction's values are those of the site where its path was followed, and its product may lie lower at another. A table of the fastest reaction's rates takes each method's own fastest at each temperature. A star marks what is bound to the surface, and ·H a molecule or ligand that has taken up a hydrogen.", "rates": {"about": "Rates are by transition-state theory, from each named method's energies on r²SCAN+rVV10's structures, with a value for each temperature. The spread is the range of the methods' logarithms. rev-vdW-DF2 and optB88-vdW are close kin, so their agreement shows little. Gases are ideal, with their translation, rigid rotation, symmetry number and spin. Calculated vibrations are r²SCAN+rVV10's harmonic ones, of the whole molecule and of the surface's light atoms that it engages. A small imaginary one counts as real, and any under 50 cm⁻¹ is raised to that. Estimated vibrations come from a rule of ours, which turns a gas's rigid motions into soft vibrations and is fitted to calculated ones, so their prefactors are only typical ones. On 919 calculated states, most of them outside that fit, it misses the free energy's thermal part by 12% on average (about 13-fold in a rate at 280 °C), and by far more with bulky ligands, so it's shifted to match a like calculated state where there is one. Where H₂ meets a precursor's fragment, the estimate for a top or an added product is instead the median of the like calculated ones, which misses those by 7% on average. Every site is taken to cover 0.2 nm², to match the calculated one, to ignore its neighbours and to trap each molecule that strikes it while it's empty. Desorption follows from that by detailed balance. “At once” marks a constant over kT/h, about 10¹³ s⁻¹, where this theory fails and no spread is given. A reaction's rate is how fast an unreacted site is converted for good, if that were its only reaction. A product can fall back until its by-product leaves, or until a further step uses it up, which is assumed to take a second. Only the time that a site spends unreacted is counted, so a rate can exceed that step's. An H atom that splits off an arriving molecule on a metal is assumed not to return. The rate includes the wait for a molecule, so it can't exceed the collisions, and methods that all reach that limit may still differ on the barrier. Tunnelling, other conformers and a weakly bound molecule's free gliding are left out, so the spread isn't the whole error. These are single steps on an ideal face, and not rates of growth.", "celsius": [150, 250, 350], "pressures_Pa": {"precursor": 10, "co-reactant": 100}}, "surfaces": {"Ru(0001)": {"is": "bare Ru(0001)", "work_function_eV": {"r²SCAN+rVV10": 5.15}}, "TiO₂": {"is": "amorphous TiO₂ with 4.1 OH per nm²", "note": "This is one patch of 1.5 nm² of one glass, whose sites differ from each other and from other patches'. It has a hollow about 5 Å deep. In r²SCAN+rVV10 its three water molecules gain 1.35, 1.05 and 0.44 eV in turn, so the last is too weakly bound to stay even in moist air, and the second would probably desorb in a hot, dry reactor.", "slab's_band_edges_from_the_vacuum_eV": {"r²SCAN+rVV10": {"highest_filled": -7.81, "lowest_empty": -4.6}, "HSE06-D3(BJ)": {"highest_filled": -8.55, "lowest_empty": -4.15}}}}, "precursor_on_the_clean_surfaces": {"Ru(0001)": {"cell": "1.01 nm², 64 atoms before the gas, 3×3 k-points and 510 eV", "doubts": ["Some of these results are doubtful; see the notes after them."], "whole_molecule": {"shortest_distances_Å": {"its Ru to the face's Ru": 2.6, "its C to the face's Ru": 2.1}, "its_most_stretched_bond": "Ru–C, by 100%", "bader_charge_of_the_bound_molecule_e": -0.73, "binding_energy_eV": {"r²SCAN+rVV10": -3.23, "rev-vdW-DF2": -2.71, "optB88-vdW": -2.52, "spread": "0.71 eV (22%)"}, "vibrations": "calculated", "desorption": {"log10_prefactor_per_second_at_250_C": 19.5, "log10_rate_constant_per_second": {"r²SCAN+rVV10": [-21.1, -13.4, -8.1], "rev-vdW-DF2": [-14.9, -8.3, -3.9], "optB88-vdW": [-12.7, -6.5, -2.3], "spread": [8.4, 6.9, 5.8]}}}, "fastest_reaction_by_r²SCAN+rVV10_at_250_C": {"equation": "Ru(EtCp)(dmpd) → C₁₄H₁₉Ru* + H*, by C–H scission", "doubts": ["Its top is the highest structure on the lowest way through all that DFT's search calculated, and may be no true saddle.", "Some of these results are doubtful; see the notes after them."], "sort": "scission of one of its C–H bonds", "lengths_at_its_top_Å": {"C–H, parting": 1.54}, "bader_charge_of_the_gas's_atoms_at_its_end_e": -1.09, "barrier_eV": {"r²SCAN+rVV10": 0.22, "rev-vdW-DF2": 0.22, "optB88-vdW": 0.28, "spread": "0.06 eV (27%)"}, "top_eV": {"r²SCAN+rVV10": -3.01, "rev-vdW-DF2": -2.49, "optB88-vdW": -2.24, "spread": "0.77 eV (26%)"}, "reaction_energy_eV": {"r²SCAN+rVV10": -3.53, "rev-vdW-DF2": -2.98, "optB88-vdW": -2.74, "spread": "0.79 eV (22%)"}, "vibrations": "calculated", "log10_prefactor_per_second_at_250_C": 13.0, "notes_on_the_results": {"doubts": ["An approximate top stands in for its transition state, so its rate is rough."]}}, "log10_rate_of_the_fastest_reaction_per_site_per_second": {"r²SCAN+rVV10": [4.2, 4.1, 4.1], "rev-vdW-DF2": [4.2, 4.1, 4.1], "optB88-vdW": [4.2, 4.1, 4.1], "spread": [0.0, 0.0, 0.0]}, "notes_on_the_results": {"doubts": ["The bound molecule comes within 2.5 Å of its periodic image, so its energy includes that contact.", "The bound molecule has a bond far longer than in the gas (Ru–C, by 100%), so it's only loosely called whole. Its binding, and the barriers that count from it, are those of a molecule that has already opened or partly come apart."]}}}, "co_reactant_on_the_clean_surface": {"Ru(0001)": {"cell": "1.01 nm², 64 atoms before the gas, 3×3 k-points and 510 eV", "doubts": ["Some of these results are doubtful; see the notes after them."], "whole_molecule": {"shortest_distances_Å": {"its H to the face's Ru": 1.7}, "its_most_stretched_bond": "H–H, by 28%", "bader_charge_of_the_bound_molecule_e": -0.07, "binding_energy_eV": {"r²SCAN+rVV10": -0.68, "rev-vdW-DF2": -0.51, "optB88-vdW": -0.43, "spread": "0.25 eV (37%)"}, "vibrations": "calculated", "desorption": {"log10_prefactor_per_second_at_250_C": 14.7, "log10_rate_constant_per_second": {"r²SCAN+rVV10": [7.1, 8.5, 9.5], "rev-vdW-DF2": [9.1, 10.2, 10.9], "optB88-vdW": [10.1, 11.0, 11.6], "spread": [3.0, 2.5, 2.1]}}}, "fastest_reaction_by_r²SCAN+rVV10_at_250_C": {"equation": "H₂ → H* + H*", "doubts": ["Some of these results are doubtful; see the notes after them."], "sort": "scission of its H–H bond", "lengths_at_its_top_Å": {"H–H, parting": 1.17}, "bader_charge_of_the_gas's_atoms_at_its_end_e": -0.56, "barrier_eV": {"r²SCAN+rVV10": 0.02, "rev-vdW-DF2": 0.03, "optB88-vdW": 0.04, "spread": "0.02 eV"}, "top_eV": {"r²SCAN+rVV10": -0.66, "rev-vdW-DF2": -0.48, "optB88-vdW": -0.38, "spread": "0.28 eV (42%)"}, "reaction_energy_eV": {"r²SCAN+rVV10": -1.38, "rev-vdW-DF2": -1.17, "optB88-vdW": -1.04, "spread": "0.34 eV (25%)"}, "vibrations": "calculated", "notes_on_the_results": {"doubts": ["By r²SCAN+rVV10 at 250 °C its H could return within a second, so its rate holds only if that H is carried off."]}}, "log10_rate_of_the_fastest_reaction_per_site_per_second": {"r²SCAN+rVV10": [6.3, 6.2, 6.2], "rev-vdW-DF2": [6.3, 6.2, 6.2], "optB88-vdW": [6.3, 6.2, 6.2], "spread": [0.0, 0.0, 0.0]}, "notes_on_the_results": {"doubts": ["The bound molecule has a bond far longer than in the gas (H–H, by 28%), so it's only loosely called whole."]}}}, "co_reactant_on_what_the_precursor_leaves_at_250_C": {"TiO₂": {"the_fragment": "It's the product of O–H* + Ru(EtCp)(dmpd) → O–Ru(EtCp)* + Hdmpd. The fragment is taken as given. By r²SCAN+rVV10 at 250 °C and 10 Pa it forms at 10^2.4 s⁻¹ for each site. That first reaction has doubts of its own. An atom that is called the face's may be the fragment's.", "cell": "1.46 nm², 133 atoms before the gas, 1×1 k-points and 540 eV", "doubts": ["Some of these results are doubtful; see the notes after them."], "whole_molecule": {"shortest_distances_Å": {"its H to the face's Ru": 1.73}, "its_most_stretched_bond": "H–H, by 15%", "bader_charge_of_the_bound_molecule_e": -0.01, "binding_energy_eV": {"r²SCAN+rVV10": -0.26, "rev-vdW-DF2": -0.2, "optB88-vdW": -0.17, "HSE06-D3(BJ)": -0.34, "spread": "0.17 eV (65%)"}, "vibrations": "calculated", "desorption": {"log10_rate_constant_per_second": {"r²SCAN+rVV10": ["at once", "at once", "at once"], "rev-vdW-DF2": ["at once", "at once", "at once"], "optB88-vdW": ["at once", "at once", "at once"], "HSE06-D3(BJ)": [12.5, "at once", "at once"]}}}, "fastest_reaction_by_r²SCAN+rVV10_at_250_C": {"equation": "Ru(EtCp)* + H₂ → RuH(EtCp)* + H*, with that H on an atom that held the fragment", "doubts": ["Its top is the highest structure on the lowest way through all that DFT's search calculated, and may be no true saddle.", "Some of these results are doubtful; see the notes after them."], "sort": "scission of its H–H bond across the fragment's bond to the face", "lengths_at_its_top_Å": {"H–H, parting": 1.9, "H–O, forming": 1.37, "Ru–H, forming": 1.66}, "bader_charge_of_the_gas's_atoms_at_its_end_e": 0.21, "barrier_eV": {"r²SCAN+rVV10": 0.89, "rev-vdW-DF2": 0.82, "optB88-vdW": 0.88, "HSE06-D3(BJ)": 0.95, "spread": "0.13 eV (15%)"}, "reaction_energy_eV": {"r²SCAN+rVV10": -0.18, "rev-vdW-DF2": -0.11, "optB88-vdW": -0.04, "HSE06-D3(BJ)": -0.32, "spread": "0.28 eV (156%)"}, "vibrations": "calculated", "log10_prefactor_per_second_at_250_C": 13.2, "notes_on_the_results": {"doubts": ["An approximate top stands in for its transition state, so its rate is rough. By r²SCAN+rVV10 at 250 °C its product mostly falls back, so its rate rests on the assumed further step, and would be higher if that is quicker.", "A stretch of that way, between two like minima, has no located saddle, and a higher one may lie there."]}}, "log10_rate_of_the_fastest_reaction_per_site_per_second": {"r²SCAN+rVV10": [-8.7, -8.8, -8.9], "rev-vdW-DF2": [-9.6, -9.5, -9.5], "optB88-vdW": [-10.4, -10.2, -10.0], "HSE06-D3(BJ)": [-7.1, -7.5, -7.8], "spread": [3.3, 2.7, 2.2]}, "other_reactions": [{"equation": "Ru(EtCp)* + H₂ → RuH* + EtCpH", "doubts": ["Some of these results are doubtful; see the notes after them."], "r²SCAN+rVV10": {"reaction_energy_with_the_by_product_in_the_gas_eV": 3.71}, "notes_on_the_results": {"doubts": ["Its top is a constrained structure, and no saddle.", "Its rate has the by-product leave before the product takes its settled form. If the two go together, the reaction may last more readily than its rate says, by up to 5.8 decades in r²SCAN+rVV10 at 250 °C."]}}], "notes_on_the_results": {"doubts": ["The face has rearranged under the bound molecule, in that 1 of its Ru–O bonds parted. The binding includes that, and no barrier to it was searched for."]}}}, "comparison": {"about": "These are calculated steps on ideal slabs, and no forecast of whether or where a film grows, even where the methods agree. A rule that we built on such steps called 22 of 50 published cases of selective deposition rightly (44%), where always saying “no selectivity” gets 25. What follows comes from the same states as the rates above. The precursor's uptake is how often an empty site gains it for at least a second. Where the bound molecule stays that long, every collision is assumed to count, less any that a calculated saddle before that state turns back. Otherwise it's the collisions times the chance of its likeliest reaction that leaves its central atom there. It has a range where a product can fall back or carry that atom off, or where the whole molecule, if it ignored its neighbours, would fill most sites but leaves within a second, as the further step that uses that state up takes a second or no time. Where r²SCAN+rVV10 has a by-product leave within that second, its calculated exit is the further step, and gives no range.", "log10_of_the_precursor's_uptake_on_Ru(0001)_over_that_on_TiO₂": {"r²SCAN+rVV10": ["0.0 to 1.8", 1.7, 2.2], "rev-vdW-DF2": [3.4, 3.1, 3.5], "optB88-vdW": [0.0, 0.1, 0.3], "spread": [3.4, 3.0, 3.2]}, "at_250_C": "By r²SCAN+rVV10, on Ru(0001) the precursor binds by 3.2 eV and stays, and is assumed to be taken up at every collision, which is an upper limit, as any barrier on its way in is left out. On Ru(0001) its bound state already has a bond far longer than in the gas, and so is partly reacted. On TiO₂ the precursor is taken up by reacting (O–H* + Ru(EtCp)(dmpd) → O–Ru(EtCp)* + Hdmpd), at about 10^2 s⁻¹. On TiO₂ part of that reaction's way has no calculated top, so the rate may be too high. On TiO₂ that reaction may have an easier way than the one that is given, so the rate may be too low. Its calculated uptake is at least tenfold faster on Ru(0001) by r²SCAN+rVV10 and rev-vdW-DF2, but within tenfold on the two by optB88-vdW. It's over 1 s⁻¹ on both by all 3 methods."}}